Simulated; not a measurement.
{"formula": "C11H14O3", "space_group": "P1", "property": "relaxed structure and formation energy", "method": {"name": "r²SCAN+rVV10", "program": "dft", "known_error": "On molecular and organic crystals with hydrogen in our tests, none with a Hubbard U, it put 14 formation energies 0.1 eV per atom below their measured enthalpies, and made volumes 5% too small, on average. Its competing phases and elements may have used any of our builds. Put on one zero, their energies agreed within 0.13 meV per atom in nine of ten, but about one magnetic run in fifty ended in another state."}, "notes": ["The hull is built from a list of measured and predicted phases of these elements, in the same method. Most of those were relaxed by a learned potential and then loosely by DFT, which in a few left the potential's cell as it was.", "The formation energy leaves out zero-point energy, which matters with so much hydrogen.", "The cohesive energy is relative to free atoms, and not to free molecules.", "An organic compound can lie far above the hull and still keep, since its bonds change only over high barriers.", "A label such as C1 counts that element's sites, in the structure's order.", "The formation energy is relative to graphite, H₂ molecules and O₂ molecules.", "Our list of phases has no other structure of this formula, so none was compared.", "In a crystal of molecules, the gap in r²SCAN+rVV10 was typically 35 to 45% narrower than by G₀W₀ in our tests."], "values": {"formation_energy_eV_per_atom": -0.252, "energy_above_hull_meV_per_atom": 183, "cohesive_energy_eV_per_atom": 4.75, "band_gap_eV": 4.69, "gap_is_direct": false, "least_direct_gap_eV": 4.71, "density_g_per_cm3": 1.42, "volume_Å3_per_atom": 8.12, "magnetic_order": "none", "dimensions_of_bonding": 0, "is_polar": true, "nearest_neighbours_Å": {"C–H": 1.09, "C–O": 1.21, "C–C": 1.33}, "neighbours": {"C1": "1 O at 1.48 Å and 3 C at 1.52 Å", "C2": "2 O at 1.21 and 1.35 Å (121° apart) and 1 C at 1.51 Å", "C3, C7 and C9": "2 H at 1.09 to 1.10 Å (108° apart) and 2 C at 1.51 to 1.53 Å (C–C–C 102 to 103°)", "C4 and C10": "1 H at 1.09 to 1.10 Å and 3 C at 1.51 to 1.54 Å", "C5 and C11": "2 H at 1.09 to 1.10 Å (108 to 109° apart), 1 O at 1.42 to 1.43 Å and 1 C at 1.51 to 1.54 Å (O–C–C 107 to 114°)", "C6": "3 C (1 at 1.33 and 2 at 1.52 Å)", "C8": "2 H at 1.09 Å (118° apart) and 1 C at 1.33 Å", "H1, H2, H3, H4, H5, H6, H7, H8, H9, H10, H11, H12, H13 and H14": "1 C at 1.09 to 1.10 Å", "O1": "1 C at 1.21 Å", "O2 and O3": "2 C at 1.35 to 1.48 Å (110 to 111° apart)"}, "lowest_mixture_of_other_formulas": [{"formula": "CH4", "space_group": "I-43m", "share_of_atoms": 0.357, "formation_energy_eV_per_atom": -0.258, "structure_is_from": "the Materials Project"}, {"formula": "H2O", "space_group": "R-3", "share_of_atoms": 0.321, "formation_energy_eV_per_atom": -1.067, "structure_is_from": "the Materials Project"}, {"formula": "C", "share_of_atoms": 0.321}], "energy_above_that_mixture_meV_per_atom": 183}, "measured": ["Measured at 293 K: a = 5.875 Å, b = 6.652 Å, c = 7.383 Å, α = 67.62°, β = 84.53° and γ = 66.77° (Mostinski et al., The Journal of organic chemistry, 2015; COD 4036254). The relaxed volume is 7.1% smaller. In the measured cell, the relaxed fractional coordinates put every atom but H within 0.15 Å of its measured place, and every H within 0.28 Å. A measured place of H is often rough, above all where it was found with X-rays, which hardly see H and put it too near the atom that it is bonded to.", "Measured: volume 8.74 Å³/atom (293 K, diffraction)."], "structure": {"cell": {"a": 5.797, "b": 6.391, "c": 7.256, "alpha": 67.28, "beta": 84, "gamma": 66.7}, "sites": [["C", "1a", 0, 0, 0], ["C", "1a", -0.0108, 0.3121, 0.6952], ["C", "1a", 0.0121, 0.0684, 0.1771], ["C", "1a", 0.1431, 0.7229, 0.0862], ["C", "1a", 0.1585, 0.615, 0.9314], ["C", "1a", 0.2798, 0.9049, 0.2626], ["C", "1a", 0.3765, 0.6908, 0.1919], ["C", "1a", 0.4104, 0.9479, 0.3744], ["C", "1a", 0.7206, 0.3429, 0.7433], ["C", "1a", 0.7512, 0.0857, 0.8883], ["C", "1a", 0.7778, 0.9269, 0.7666], ["H", "1a", 0.0267, 0.6517, 0.2025], ["H", "1a", 0.2537, 0.415, 0.9908], ["H", "1a", 0.2524, 0.6927, 0.7985], ["H", "1a", 0.3292, 0.1088, 0.4142], ["H", "1a", 0.4518, 0.5126, 0.3157], ["H", "1a", 0.5274, 0.7047, 0.0893], ["H", "1a", 0.6023, 0.8224, 0.4294], ["H", "1a", 0.6005, 0.0796, 0.9911], ["H", "1a", 0.591, 0.9552, 0.7209], ["H", "1a", 0.6, 0.4146, 0.6095], ["H", "1a", 0.6524, 0.4767, 0.8152], ["H", "1a", 0.8785, 0.9841, 0.6306], ["H", "1a", 0.8786, 0.0143, 0.2843], ["H", "1a", 0.9646, 0.2641, 0.138], ["O", "1a", 0.0684, 0.4345, 0.5523], ["O", "1a", 0.1467, 0.1124, 0.8422], ["O", "1a", 0.906, 0.6708, 0.8734]], "relaxed_in": "r²SCAN+rVV10", "before_relaxation": {"source": "a measured one from the Crystallography Open Database", "space_group": "P1", "cell": {"a": 5.875, "b": 6.652, "c": 7.383, "alpha": 67.62, "beta": 84.53, "gamma": 66.77}, "sites": [["C", "1a", 0, 0, 0], ["C", "1a", 0.0002, 0.2935, 0.7025], ["C", "1a", 0.0121, 0.0699, 0.1714], ["C", "1a", 0.1345, 0.734, 0.0886], ["C", "1a", 0.1508, 0.626, 0.9397], ["C", "1a", 0.2753, 0.9065, 0.2611], ["C", "1a", 0.3652, 0.6995, 0.1947], ["C", "1a", 0.4051, 0.9446, 0.3714], ["C", "1a", 0.7333, 0.3297, 0.7447], ["C", "1a", 0.7567, 0.0849, 0.8858], ["C", "1a", 0.7827, 0.9311, 0.7682], ["H", "1a", 0.0316, 0.6751, 0.1905], ["H", "1a", 0.2381, 0.456, 0.9983], ["H", "1a", 0.2402, 0.6878, 0.8295], ["H", "1a", 0.3344, 0.0768, 0.4049], ["H", "1a", 0.4227, 0.5504, 0.306], ["H", "1a", 0.4983, 0.7046, 0.1069], ["H", "1a", 0.5673, 0.8392, 0.4158], ["H", "1a", 0.6177, 0.0909, 0.9711], ["H", "1a", 0.6186, 0.9636, 0.7209], ["H", "1a", 0.6341, 0.3797, 0.626], ["H", "1a", 0.6605, 0.4452, 0.8055], ["H", "1a", 0.8754, 0.9759, 0.6544], ["H", "1a", 0.8891, 0.0417, 0.2642], ["H", "1a", 0.9885, 0.2345, 0.1268], ["O", "1a", 0.0821, 0.4074, 0.5676], ["O", "1a", 0.1503, 0.0998, 0.8484], ["O", "1a", 0.9028, 0.6847, 0.8755]]}}, "notes_on_the_results": {"notes": ["DFT reaches this structure both by itself and after a learned potential has taken the relaxation's first steps. No distortion of lower symmetry was looked for, except any that an order of spins or orbitals brings, so the crystal may be unstable against one.", "Its volume ends 7% smaller than in the measured structure from which it began. The calculation leaves out thermal and zero-point expansion.", "The strongest bonds, judged by their lengths, form separate C₁₁H₁₄O₃ groups, and the shortest contact between those is H–H at 2.14 Å. Between atoms other than H it is C–O at 2.91 Å.", "No moments survive from a start with parallel spins.", "The band gap is indirect, from a point near k = (0.57, 0.33, 0.16) to a point near k = (0.53, 0.6, 0.33). The least direct gap lies at a point near k = (0.52, 0.54, 0.36). Here k is in the reciprocal axes of the conventional cell."]}, "run_times": {"relaxation_and_ground_state": ["The learned potential PET-MAD, first guess at the structure, which DFT may not use (28 atoms): 28 s on 4 vCPUs (AMD EPYC).", "r²SCAN+rVV10 single point, 2 runs (28 atoms, 48 k-points, spin-polarised): 11 to 12 s each on 16 vCPUs (AMD EPYC).", "r²SCAN+rVV10 relaxation, 4 runs (28 atoms): from 8 s (36 k-points, 6 steps) to 26 s (48 k-points, 13 steps) on 16 vCPUs (AMD EPYC), summing to 64 s.", "r²SCAN+rVV10 single point with band energies, 3 runs (28 atoms, 48 k-points): from 8 s (bands at 41 k-points) to 12 s (bands at 181 k-points) on 16 vCPUs (AMD EPYC), summing to 28 s.", "Together these used 33 vCPU-minutes."]}}